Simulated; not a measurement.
{"formula": "Tm", "space_group": "P6_3/mmc", "property": "the elastic constants, and the bulk, shear and Young's moduli", "method": {"name": "small strains, starting from the crystal as relaxed in vdW-DF-cx", "program": "VASP 6.6.1", "run_in": "vdW-DF-cx", "as_run": ["VASP strained the relaxed crystal, in vdW-DF-cx."], "in_general": "The cell is strained slightly along each independent direction, its atoms are relaxed, and the elastic constants are read from the stresses, in the ground state's own method and magnetic order. The moduli are Hill's means for a dense polycrystal at 0 K. They say how a perfect crystal gives at first, and nothing of when it yields or breaks. Our DFT code, VASP or ABINIT gives the forces and stresses, and our own scripts fit the constants to them. Outside our DFT code they also relax the atoms, and they correct VASP's stress for its cutoff.", "caveats": ["Our PAW files hold the 4f electrons of Tm in the core, as those of a trivalent ion, so its 4f moments and levels are left out unless a method treats that shell by name."]}, "notes": ["VASP strained the relaxed crystal, in vdW-DF-cx."], "structure": {"cell": {"a": 3.503, "c": 5.435}, "sites": [["Tm", "2c", "1/3", "2/3", 0.25]], "relaxed_in": "vdW-DF-cx", "starting_structure": "a measured one from the Crystallography Open Database"}, "values": {"bulk_modulus_in_GPa": 49, "shear_modulus_in_GPa": 33, "Young's_modulus_in_GPa": 80}, "notes_on_the_results": {"notes": ["Elastic constants in GPa (atoms relaxed under strains of about 2%, x along a and y in the plane of a and b): C₁₁ = 92.2, C₁₂ = 27.9, C₁₃ = 25.0, C₃₃ = 97.7, C₄₄ = 31.4.", "A polycrystal, by Hill's mean: bulk modulus 48.7 GPa, shear modulus 32.6 GPa, Young's modulus 79.8 GPa, Poisson's ratio 0.23."]}, "run_times": {"this_calculation": ["The learned potential PET-OMat, finite-difference Hessian to precondition DFT's relaxation, 4 runs (2 atoms): 1 to 13 s each on 4 vCPUs (AMD EPYC), summing to 28 s.", "VASP, vdW-DF-cx relaxation in a fixed cell for the elastic constants, 4 runs (2 atoms, 7,935 k-points): from 55 s (1 step) to 5.0 min (3 steps) on 16 vCPUs, summing to 11 min.", "Together these used 2.9 vCPU-hours."]}}